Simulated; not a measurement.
{"formula": "Eu2O2(CN2)", "space_group": "P-3m1", "property": "optical response and colour of a metal", "method": {"name": "r²SCAN", "program": "dft", "known_error": "In our tests on 21 metals, its reflectance near 633 nm missed the measured one by 4 percentage points in the median, but by 19 to 28 in copper, TiN and AuAl₂, and in an earlier test by 38 in VN."}, "notes": ["The spectrum is that of independent particles, without local fields or spin–orbit coupling. The free electrons' damping isn't calculated, but taken as 0.1 eV. The transitions between bands are smeared by 0.1 eV, and their lifetimes, which would smooth peaks and dips, are left out.", "A reflectance is a flat surface's at normal incidence, and the colour is that of its mirror reflection in daylight. They and ε are means over polarisations. The film is free-standing and has that mean ε, and the sunlight is AM1.5G. The sphere is far smaller than the wavelength, and a value for a range is a mean over photon energy.", "These are the figures of the magnetic order that is given, and can change much with that order. The plasma energy and colour can be far off if the moments are false. r²SCAN misplaces the f levels of Eu, so the transitions from or to them are unreliable.", "The remaining notes are on the crystal's structure and ground state.", "r²SCAN can make the volume of a compound of divalent Eu 5% too small. It also binds trivalent Eu too weakly, by about 0.6 eV for each Eu atom beyond its usual error, in our test against measurement.", "r²SCAN can choose the wrong magnetic order in a metal."], "caution": "Some of these results are doubtful; see the notes after them.", "values": {"unscreened_plasma_energy_of_free_electrons_eV": null, "polarisation_of_plasmon_and_onset": "none, as they are those of the mean ε", "lowest_plasmon_eV": null, "interband_onset_eV": null, "reflectance_percent": {"450 nm": 13, "550 nm": 12, "633 nm": 11, "650 nm": 12}, "permittivity_at_633_nm": {"ε1": 3.6, "ε2": 0.99}, "interband_ε2": {"0.5 eV": 4.7, "0.75 eV": 2.7, "1 eV": 1.8, "1.25 eV": 1.5, "1.5 eV": 0.72, "2 eV": 0.85, "3 eV": 0.38, "5 eV": 1.8}, "colour_CIELAB": {"L*": 40, "a*": -3, "b*": -4, "C*": 4}, "sunlight_absorbed_by_an_opaque_piece_percent": 87, "daylight_through_a_10_nm_film_percent": 93, "width_of_hyperbolic_range_eV": 0.0, "absorption_of_a_small_sphere_in_water_um2_per_um3": {"400 to 700 nm": 2.6, "700 to 1350 nm": 3.1}, "mean_interband_ε2_from_800_to_2500_nm": 2.2}, "structure": {"cell": {"a": 3.812, "c": 8.202}, "sites": [["Eu", "2d", "1/3", "2/3", 0.3188], ["C", "1a", 0, 0, 0], ["O", "2d", "1/3", "2/3", 0.6034], ["N", "2c", 0, 0, 0.1497]], "relaxed_in": "r²SCAN", "starting_structure": "a calculated one from the Materials Project"}, "ground_state": {"method": "r²SCAN", "program": "dft", "energy_above_hull_meV_per_atom": 0, "magnetic_order": "ferromagnetic", "kind_of_order_is_decided_in_this_method": false}, "notes_on_the_results": {"notes": ["In this method it is a semimetal, whose few free carriers depend on how the Fermi level is smeared. Their plasma energy comes out under 0.1 eV, which is too rough to count as a value, and the plasmon gets none either.", "Up to 8 eV, the mean ε₂ of the transitions between bands has 5 peaks, of which the lowest in energy and the most prominent are 5.0 at 0.6 eV, 1.1 at 1.8 eV, 1.1 at 3.2 eV and 6.1 at 7.0 eV. It is already over 1 at 0.3 eV, the lowest energy that is looked at, so no onset is given. But it falls under 1 higher up. Counting only energies below 5 eV, it stays there longest from 3.23 eV, and that stretch ends at 4.79 eV.", "At 633 nm, depending on the polarisation, it reflects 9% across c and 14% along c, a contrast of 4 points by the unrounded values.", "Between 0.5 and 5 eV, a small sphere of it in water absorbs with its most prominent peak at 3.20 eV, where its cross-section for each volume is 7.0 μm² per μm³ and ε is 3.5 + 1.5i for the polarisation that absorbs most. The sphere's plasmon needs ε₁ near −3.5 and a small ε₂.", "From 7.13 eV to 8 eV, the highest that is looked at, ε₁ is negative for one polarisation and positive for another. But to count as hyperbolic it has to be larger in size than ε₂ in both, and no such range is 0.05 eV wide. Within that stretch it comes nearest at 7.88 eV, where ε is 4.1 + 3.5i across c and −2.4 + 4.7i along c.", "The remaining notes are on the crystal's structure and ground state.", "Its Eu has a moment of about 6 μB, which marks it as trivalent, or nearly so. The real trivalent ion has no moment in its ground state, since its orbital moment, which is left out here, cancels its spin. r²SCAN also puts its one empty majority-spin 4f level at or just above the Fermi level, which closes any real gap or makes it far too narrow.", "The magnetic order is undecided, since the lowest states are too close to rank with confidence.", "The gap depends on the order: in r²SCAN and on the same k-points, another state, with opposed spins and no net moment, has a gap of 0.24 eV.", "r²SCAN puts europium's filled 4f states too high, which often closes a gap, and then makes its magnetic order unreliable. In that functional the crystal's electrons nearly fill whole bands, so the real one may well be a semiconductor."]}, "run_times": {"this_property": ["r²SCAN single point with independent-particle optics (7 atoms, 882 k-points, 57 empty bands, spin-polarised): 7.6 min on 4 vCPUs (AMD EPYC)."]}}